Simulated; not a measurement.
{"formula": "LiBaMnO3", "space_group": "Cmcm", "property": "Bader charges", "method": {"name": "r²SCAN+U (U = 1.7 eV on Mn), with Bader's analysis of the density", "program": "our DFT code", "known_error": "In our tests on over 100 crystals, our DFT code's and VASP's mean charges of an element differed by 0.01 e in the median, and by about 0.3 e at most, in perchlorates, where our DFT code's match a calculation with all the electrons."}, "notes": ["Sites are numbered by element in the order of the structure's list, and are given only where an element's atoms differ by 0.05 e or more.", "A Bader charge is not an oxidation state: in a salt it's usually smaller, and in an alloy it also counts how the atoms share the space.", "Our own script averages the atoms' charges, and gives any maximum of the density on a bond between two like atoms of a non-metal or metalloid to those atoms.", "The remaining notes are on the crystal's structure and ground state.", "In our tests on oxides, the gap in r²SCAN with a U missed measured ones by 0.5 eV on average, and was about as often too wide as too narrow.", "r²SCAN+U can choose the wrong magnetic order, or give one to a crystal that really has none."], "structure": {"cell": {"a": 5.469, "b": 10.305, "c": 5.435}, "sites": [["Li", "4c", 0, 0.0742, 0.25], ["Ba", "4c", 0, 0.7786, 0.25], ["Mn", "4c", 0, 0.4625, 0.25], ["O", "4c", 0, 0.262, 0.25], ["O", "8e", 0.2596, 0, 0]], "relaxed_in": "r²SCAN+U (U = 1.7 eV on Mn)", "starting_structure": "a calculated one from the Alexandria database"}, "values": {"mean_charges_e": {"Li": 0.89, "Ba": 1.53, "Mn": 1.7, "O": -1.37}, "charges_of_unlike_sites_e": {"O1": -1.47, "O2": -1.33}, "mean_basin_volumes_Å3": {"Li": 3.0, "Ba": 22.7, "Mn": 8.4, "O": 14.1}}, "ground_state": {"method": "r²SCAN+U", "program": "our DFT code", "energy_above_hull_meV_per_atom": 18, "magnetic_order": "antiferromagnetic"}, "run_times": {"this_property": ["Our DFT code, r²SCAN+U single point with Bader charges (12 atoms, 256 k-points, spin-polarised): 1.8 min on 4 vCPUs (Intel Xeon)."]}}